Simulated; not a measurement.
{"formula": "SrLaAgTe3", "space_group": "P2_1/m", "property": "electric field gradients and quadrupole couplings", "method": {"name": "r²SCAN+rVV10", "program": "dft", "known_error": "In our tests on 74 crystals, 83 quadrupole couplings of various elements lay typically 10% from the measured ones, and within 25% four times in five, though small ones can be far off."}, "notes": ["The gradients are for atoms at rest. Vzz is the tensor's principal value of largest size. A coupling is the size of eQVzz/h, for the isotope's tabulated quadrupole moment Q (Stone, IAEA, INDC(NDS)-0833, 2021). A site's number counts its element's sites in the structure's order.", "Spin–orbit coupling is left out, which can move the gradients at and beside Te. In our tests it moved some heavy elements' by next to nothing, and Bi's in Bi₂Se₃ by over half.", "The remaining notes are on the crystal's structure and ground state.", "r²SCAN+rVV10 puts Cu's and Ag's filled d levels too high, so such a compound's gap is typically 0.6 to 1.1 eV too narrow, and can close.", "With spin–orbit coupling a gap in r²SCAN+rVV10 is usually too narrow, so it needn't be nearer the real one than the gap without."], "caution": "The crystal's structure or ground state is in some doubt; see the notes after the results.", "structure": {"cell": {"a": 9.247, "b": 4.5, "c": 9.975, "beta": 102.93}, "sites": [["Ag", "2e", 0.0811, 0.25, 0.0774], ["Sr", "2e", 0.1874, 0.25, 0.7402], ["La", "2e", 0.6767, 0.25, 0.6704], ["Te", "2e", 0.0883, 0.25, 0.3659], ["Te", "2e", 0.5722, 0.25, 0.3354], ["Te", "2e", 0.7572, 0.25, 0.9958]], "relaxed_in": "r²SCAN+rVV10", "starting_structure": "a calculated one from the Open Quantum Materials Database"}, "values": {"sites": {"Ag": {"Vzz_1e21_V_per_m2": 2.13, "asymmetry": 0.24}, "Sr": {"Vzz_1e21_V_per_m2": -2.12, "asymmetry": 0.42, "isotope": "87Sr", "quadrupole_coupling_size_MHz": 15.6, "highest_NQR_line_MHz": 2.56}, "La": {"Vzz_1e21_V_per_m2": -2.13, "asymmetry": 0.25, "Vzz_axis": "along c", "isotope": "139La", "quadrupole_coupling_size_MHz": 10.6, "highest_NQR_line_MHz": 2.26}, "Te1": {"Vzz_1e21_V_per_m2": 14.0, "asymmetry": 0.02}, "Te2": {"Vzz_1e21_V_per_m2": -3.63, "asymmetry": 0.41}, "Te3": {"Vzz_1e21_V_per_m2": -20.9, "asymmetry": 0.68}}}, "ground_state": {"method": "r²SCAN+rVV10", "program": "dft", "energy_above_hull_meV_per_atom": 26, "magnetic_order": "none"}, "notes_on_the_results": {"notes": ["The remaining notes are on the crystal's structure and ground state.", "The crystal's relaxation moved far from the starting structure."]}, "run_times": {"this_property": ["r²SCAN+rVV10 single point with electric field gradients (12 atoms, 100 k-points): 14 s on 16 vCPUs (AMD EPYC)."]}}